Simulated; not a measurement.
{"formula": "Sc3Mg2Pd4", "space_group": "P-3m1", "property": "optical response and colour of a metal", "method": {"name": "r²SCAN", "program": "dft", "known_error": "In our tests on 21 metals, its reflectance near 633 nm missed the measured one by 4 percentage points in the median, but by 19 to 28 in copper, TiN and AuAl₂, and in an earlier test by 38 in VN."}, "notes": ["The spectrum is that of independent particles, without local fields or spin–orbit coupling. The free electrons' damping isn't calculated, but taken as 0.1 eV. The transitions between bands are smeared by 0.1 eV, and their lifetimes, which would smooth peaks and dips, are left out.", "A reflectance is a flat surface's at normal incidence, and the colour is that of its mirror reflection in daylight. They and ε are means over polarisations. The film is free-standing and has that mean ε, and the sunlight is AM1.5G. The sphere is far smaller than the wavelength, and a value for a range is a mean over photon energy. The dip is the lowest clear local minimum from 390 to 750 nm, and its place is only rough.", "The lowest plasmon is taken as the first energy at which ε₁ rises through zero with an ε₂ under 2, or under 5 if that zero is sharp. The strongest peak of energy loss can lie far higher. Over 8 eV ε₁ often grazes zero, so the plasmon can be many eV wide, and another zero could have counted. Its energy hasn't been tested against measurement."], "values": {"unscreened_plasma_energy_of_free_electrons_eV": 3.64, "least_unscreened_plasma_energy_over_polarisations_eV": 3.2, "polarisation_of_plasmon_and_onset": "across c", "lowest_plasmon_eV": 11.37, "interband_onset_eV": null, "reflectance_percent": {"450 nm": 41, "550 nm": 43, "633 nm": 55, "650 nm": 57}, "permittivity_at_633_nm": {"ε1": -4.7, "ε2": 9.0}, "dip_in_reflectance": {"wavelength_nm": 410, "reflectance_percent": 39}, "interband_ε2": {"0.5 eV": 129, "0.75 eV": 68, "1 eV": 37, "1.25 eV": 19, "1.5 eV": 11, "2 eV": 8.6, "3 eV": 9.0, "5 eV": 7.3}, "plasmonic_quality_−ε1/ε2_at_633_nm": 0.51, "colour_CIELAB": {"L*": 73, "a*": 5, "b*": 5, "C*": 6}, "sunlight_absorbed_by_an_opaque_piece_percent": 37, "daylight_through_a_10_nm_film_percent": 42, "width_of_hyperbolic_range_eV": 0.0, "absorption_of_a_small_sphere_in_water_um2_per_um3": {"400 to 700 nm": 26, "700 to 1350 nm": 5.6}, "mean_interband_ε2_from_800_to_2500_nm": 45}, "structure": {"cell": {"a": 4.577, "c": 8.794}, "sites": [["Sc", "1a", 0, 0, 0], ["Sc", "2d", "1/3", "2/3", 0.4078], ["Mg", "2d", "1/3", "2/3", 0.789], ["Pd", "2c", 0, 0, 0.3331], ["Pd", "2d", "1/3", "2/3", 0.1007]], "relaxed_in": "r²SCAN", "starting_structure": "a calculated one from the Alexandria database"}, "ground_state": {"method": "r²SCAN", "program": "dft", "energy_above_hull_meV_per_atom": 71, "magnetic_order": "none"}, "notes_on_the_results": {"notes": ["The free electrons' plasma energy is 3.64 eV (3.8 across c and 3.2 along c). The plasmon is given for light polarised across c, where the crystal conducts best. That polarisation's ε₁ first rises through zero at 2.47 eV, but with an ε₂ of 10 that is too damped to count as a plasmon. The lowest zero that is sharp, or has little loss, is the plasmon at 11.37 eV.", "For light polarised across c, the ε₂ of the transitions between bands is already over 1 at 0.3 eV, the lowest energy that is looked at, so no onset is given. A clear window, in which it stays under 1 just above the plasmon, is looked for only where the plasmon lies under 5 eV.", "At 633 nm, depending on the polarisation, it reflects 53% across c and 60% along c, a contrast of 7 points.", "Between 0.5 and 5 eV, a small sphere of it in water absorbs with its most prominent peak at 2.08 eV, where its cross-section for each volume is 27 μm² per μm³ and ε is −2.8 + 6.4i. By 5 eV that cross-section has risen further, to 64. The sphere's plasmon needs ε₁ near −3.5 and a small ε₂.", "From 2.48 eV to 2.79 eV, ε₁ is negative for one polarisation and positive for another, and that is the widest of several such stretches. But to count as hyperbolic it has to be larger in size than ε₂ in both, and no such range is 0.05 eV wide. Within that stretch it comes nearest at 2.64 eV, where ε is 0.74 + 10i across c and −1.4 + 7.2i along c."]}, "run_times": {"this_property": ["r²SCAN single point with independent-particle optics (9 atoms, 450 k-points, 147 bands, k·p interpolation between the k-points): 88 s on 4 vCPUs (AMD EPYC)."]}}